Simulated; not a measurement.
{"formula": "RbAc2US6", "space_group": "R3", "property": "band gap", "method": {"name": "HSE06, without phonons or spin–orbit coupling", "program": "dft", "known_error": "We have no test on such magnets, and in our tests on four magnetic dioxides of actinides HSE06 missed the measured gap by 0.3 eV on average."}, "notes": ["Spin–orbit coupling, which is left out, splits a partly filled f shell, and may change this gap markedly.", "Coordinates of k are in the reciprocal axes of the conventional cell.", "The remaining notes are on the crystal's structure and ground state.", "A partly filled 5f shell has several states in r²SCAN, and a calculation can end in one that is up to 0.1 eV per atom above the lowest, with another gap and another ranking of the magnetic orders.", "The ground state's moments on uranium are the spins alone, without the orbital moments that spin–orbit coupling brings. The real moments on uranium, and their order, may be quite different, or they may vanish.", "r²SCAN puts the filled 5f levels of uranium too high and the empty ones too low, so the real gap may be much wider than r²SCAN's.", "r²SCAN+rVV10 can choose the wrong magnetic order, or give one to a crystal that really has none."], "caution": "The crystal's structure or ground state is in some doubt; see the notes after the results.", "values": {"band_gap_eV": 2.65, "gap_type": "direct", "valence_top_at": "zone-boundary point k = (0, 0, 1.5)", "conduction_bottom_at": "zone-boundary point k = (0, 0, 1.5)", "least_direct_gap_eV": 2.65, "band_gap_with_spin_orbit_eV": null}, "structure": {"cell": {"a": 7.475, "c": 19.377}, "sites": [["Rb", "3a", 0, 0, 0], ["Ac", "3a", 0, 0, 0.2148], ["Ac", "3a", 0, 0, 0.7345], ["U", "3a", 0, 0, 0.5301], ["S", "9b", 0.0434, 0.3507, 0.1258], ["S", "9b", 0.0893, 0.7075, 0.2843]], "relaxed_in": "r²SCAN+rVV10", "starting_structure": "a calculated one from the Alexandria database"}, "ground_state": {"method": "r²SCAN+rVV10", "program": "dft", "energy_above_hull_meV_per_atom": 115, "band_gap_eV": 1.4, "band_gap_with_spin_orbit_eV": 1.18, "magnetic_order": "ferromagnetic", "kind_of_order_is_decided_in_this_method": false}, "notes_on_the_results": {"notes": ["Both edges belong to the majority spin.", "HSE06 with spin–orbit coupling isn't set up here for magnets. The change that the coupling makes in r²SCAN+rVV10 would leave a gap of 2.43 eV, but what it does to this partly filled shell there needn't hold in HSE06.", "The remaining notes are on the crystal's structure and ground state.", "The magnetic order is undecided, since the lowest states are too close to rank with confidence. The spins lie 7.5 Å or more apart and hardly couple, so they would be paramagnetic at all but the lowest temperatures."]}, "run_times": {"this_property": ["HSE06 single point with band energies, 2 runs (10 atoms, 3×3×3 k-mesh, bands at 5 k-points, spin-polarised): 5.3 to 5.6 min each on 32 vCPUs (Intel Xeon).", "PBEsol+U single point, 2 runs (10 atoms, 2×2×2 k-mesh, spin-polarised): 13 to 23 s each on 4 vCPUs (Intel Xeon).", "PBEsol+U search for the lowest filling of the orbitals (10 atoms, 2×2×2 k-mesh, spin-polarised, light settings): 2.5 min on 4 vCPUs (Intel Xeon).", "Together these used 6.0 vCPU-hours."]}}